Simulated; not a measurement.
{"formula": "LuBi2O4Br", "space_group": "P4/mmm", "property": "electronic permittivity and Born charges", "method": {"name": "HSE06 perturbation theory, with the ions held, on the structure from r²SCAN", "program": "dft", "known_error": "In our tests of HSE06 on 19 crystals without moments, the electronic permittivity was typically 2% from the measured one, and at worst 35% too low."}, "notes": ["The indices and the reflectance, at normal incidence, hold well below the gap and above the vibrations, and the polarisability is by Clausius and Mossotti's relation. A single permittivity is a mean over directions, and the single index and the reflectance follow from the mean electronic permittivity. The principal indices are listed lowest first, and the birefringence is their spread.", "Tensors have x along a and y in the plane of a and b, and a Born tensor is that of the atom at its site's listed position, with a row for each direction of the field.", "The structure's stability wasn't tested in HSE06.", "The values leave out spin–orbit coupling.", "The remaining notes are on the crystal's structure and ground state.", "The gap in r²SCAN is typically 20 to 30% too narrow, by our tests.", "With spin–orbit coupling a gap in r²SCAN is usually too narrow, so it needn't be nearer the real one than the gap without."], "structure": {"cell": {"a": 3.848, "c": 9.24}, "sites": [["Lu", "1a", 0, 0, 0], ["Bi", "2h", 0.5, 0.5, 0.2662], ["O", "4i", 0, 0.5, 0.1453], ["Br", "1b", 0, 0, 0.5]], "relaxed_in": "r²SCAN", "starting_structure": "a measured one from the Crystallography Open Database"}, "values": {"electronic_permittivity": 5.14, "refractive_index": 2.27, "principal_refractive_indices": [2.171, 2.314, 2.314], "birefringence": 0.142, "reflectance_below_the_gap": 0.15, "electronic_polarisability_Å3_per_formula_unit": 18.9, "electronic_permittivity_tensor": [[5.35, 0, 0], [0, 5.35, 0], [0, 0, 4.71]], "born_charges_e": [{"site": "Lu", "mean": 4.15, "tensor": [[3.71, 0, 0], [0, 3.71, 0], [0, 0, 5.05]]}, {"site": "Bi", "mean": 4.3, "tensor": [[5.01, 0, 0], [0, 5.01, 0], [0, 0, 2.88]]}, {"site": "O", "mean": -2.73, "tensor": [[-3.83, 0, 0], [0, -2.13, 0], [0, 0, -2.24]]}, {"site": "Br", "mean": -1.82, "tensor": [[-1.81, 0, 0], [0, -1.81, 0], [0, 0, -1.85]]}]}, "ground_state": {"method": "r²SCAN", "program": "dft", "energy_above_hull_meV_per_atom": 0, "magnetic_order": "none"}, "run_times": {"this_property": ["HSE06 single point (8 atoms, 32 k-points): 9 s on 16 vCPUs (AMD EPYC).", "HSE06 DFPT permittivity and Born charges with their ground state (8 atoms, 32 k-points, 256-point k-mesh for the field's response in a reduced basis, 400-point k-mesh for the sum of the electric susceptibility, 18-point k-mesh for the exact exchange in that response): 6.5 min on 32 vCPUs (AMD EPYC).", "Together these used 3.5 vCPU-hours."]}}